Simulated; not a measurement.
{"formula": "Ca10Ge16B6O51", "space_group": "Pba2", "property": "relaxed structure and ground state", "method": {"name": "rVV10", "program": "VASP 6.6.1", "in_general": "The crystal is relaxed with density functional theory in VASP, a plane-wave PAW code, using rVV10, a nonlocal van der Waals functional, with spin. DFT starts from a learned potential's guess (PET-MAD or PET-OMat) where that lies near the starting structure, and from the starting structure too where the guess goes far. A few collinear magnetic orders are tried wherever a moment survives, and the relaxation keeps the starting symmetry unless such an order lowers it. All this is at 0 K, for perfectly ordered crystals, without zero-point energy, spin–orbit coupling or a Hubbard U. VASP gives the energies, forces and stresses, and our own optimiser moves the atoms and the cell, with the stress corrected for the finite cutoff."}, "structure": {"cell": {"a": 15.3, "b": 26.679, "c": 4.781}, "sites": [["Ca", "4c", 0.0068, 0.0986, -0.002], ["Ca", "4c", 0.1151, 0.7956, 0.0126], ["Ca", "4c", 0.1379, 0.6463, 1], ["Ca", "4c", 0.1473, 0.2234, 0.0127], ["Ca", "4c", 0.2436, 0.9242, 0.0315], ["Ge", "4c", 0.0087, 0.7155, 0.5131], ["Ge", "4c", 0.0412, 0.4228, 0.519], ["Ge", "4c", 0.0815, 0.3466, 0.0198], ["Ge", "4c", 0.1068, 0.9941, 0.5114], ["Ge", "4c", 0.1464, 0.5254, 0.5155], ["Ge", "4c", 0.1893, 0.13, 0.5198], ["Ge", "4c", 0.2155, 0.0493, 0.0183], ["Ge", "4c", 0.2162, 0.323, 0.5245], ["B", "4c", 0.0202, 0.1782, 0.4811], ["B", "4c", 0.1219, 0.8808, 0.4897], ["B", "4c", 0.1996, 0.723, 0.5533], ["O", "2a", 0, 0, 0.6877], ["O", "4c", 0.0006, 0.3822, 0.789], ["O", "4c", 0.0048, 0.2281, 0.3208], ["O", "4c", 0.0178, 0.6672, 0.2558], ["O", "4c", 0.0254, 0.1814, 0.7719], ["O", "4c", 0.0479, 0.8547, 0.3601], ["O", "4c", 0.0565, 0.5558, 0.3419], ["O", "4c", 0.0699, 0.2883, 0.7865], ["O", "4c", 0.1041, 0.1594, 0.3283], ["O", "4c", 0.1055, 0.4705, 0.6935], ["O", "4c", 0.1139, 0.4016, 0.2492], ["O", "4c", 0.1104, 0.7184, 0.7031], ["O", "4c", 0.1097, 0.0419, 0.2471], ["O", "4c", 0.1153, 0.9346, 0.3382], ["O", "4c", 0.1279, 0.8822, 0.78], ["O", "4c", 0.1431, 0.0912, 0.7868], ["O", "4c", 0.1478, 0.3008, 0.2507], ["O", "4c", 0.1779, 0.3652, 0.7872], ["O", "4c", 0.1859, 0.9929, 0.7882], ["O", "4c", 0.1861, 0.5666, 0.7848], ["O", "4c", 0.1998, 0.7227, 0.2646], ["O", "4c", 0.2011, 0.8569, 0.3361], ["O", "4c", 0.2215, 0.5034, 0.2513], ["O", "4c", 0.2376, 0.7699, 0.7037], ["O", "4c", 0.2435, 0.6037, 0.2519], ["O", "4c", 0.2482, 0.1787, 0.7013]], "relaxed_in": "rVV10", "starting_structure": "a measured one from the Crystallography Open Database", "before_relaxation": {"space_group": "Pba2", "cell": {"a": 15.119, "b": 26.338, "c": 4.714}, "sites": [["Ca", "4c", 0.0071, 0.0986, 0], ["Ca", "4c", 0.1161, 0.7956, 0.0095], ["Ca", "4c", 0.138, 0.6457, 0.9988], ["Ca", "4c", 0.1468, 0.2235, 0.0119], ["Ca", "4c", 0.2459, 0.9247, 0.0261], ["Ge", "4c", 0.0088, 0.7155, 0.5107], ["Ge", "4c", 0.0412, 0.4223, 0.517], ["Ge", "4c", 0.0807, 0.3461, 0.018], ["Ge", "4c", 0.1074, 0.9942, 0.511], ["Ge", "4c", 0.147, 0.5252, 0.5138], ["Ge", "4c", 0.1885, 0.1293, 0.5162], ["Ge", "4c", 0.2154, 0.0493, 0.0168], ["Ge", "4c", 0.2147, 0.3232, 0.5212], ["B", "4c", 0.0198, 0.1785, 0.4807], ["B", "4c", 0.1249, 0.8808, 0.4898], ["B", "4c", 0.2007, 0.7227, 0.5388], ["O", "2a", 0, 0, 0.6728], ["O", "4c", 0.0018, 0.3822, 0.7872], ["O", "4c", 0.0064, 0.2285, 0.3211], ["O", "4c", 0.0176, 0.6677, 0.2529], ["O", "4c", 0.0253, 0.1812, 0.7718], ["O", "4c", 0.0499, 0.854, 0.3587], ["O", "4c", 0.057, 0.5561, 0.3537], ["O", "4c", 0.0675, 0.2891, 0.7823], ["O", "4c", 0.1031, 0.158, 0.3273], ["O", "4c", 0.1071, 0.47, 0.6805], ["O", "4c", 0.1112, 0.4007, 0.2461], ["O", "4c", 0.1114, 0.7183, 0.6914], ["O", "4c", 0.1118, 0.0413, 0.2458], ["O", "4c", 0.1161, 0.9351, 0.3399], ["O", "4c", 0.1291, 0.8822, 0.7827], ["O", "4c", 0.1448, 0.0909, 0.7845], ["O", "4c", 0.1466, 0.3016, 0.2507], ["O", "4c", 0.1763, 0.3639, 0.7859], ["O", "4c", 0.1844, 0.9942, 0.7861], ["O", "4c", 0.1877, 0.5651, 0.7825], ["O", "4c", 0.2009, 0.7224, 0.2555], ["O", "4c", 0.2032, 0.8576, 0.3379], ["O", "4c", 0.2208, 0.5046, 0.2487], ["O", "4c", 0.2399, 0.7699, 0.6934], ["O", "4c", 0.2451, 0.6028, 0.2493], ["O", "4c", 0.2478, 0.1779, 0.6922]]}}, "values": {"volume_Å3_per_atom": 11.76, "density_g_per_cm3": 4.16, "formation_energy_eV_per_atom": -2.343, "band_gap_eV": 2.57, "least_direct_gap_eV": 2.64, "magnetic_order": "none"}, "measured": ["The calculation began from the structure of COD 4326211 (Inorganic Chemistry, 2011, doi:10.1021/ic2008254)."], "notes_on_the_results": {"notes": ["Relaxed Ca₁₀Ge₁₆B₆O₅₁: space group Pba2, 166 atoms in the primitive cell, 11.76 Å³ per atom, 4.16 g/cm³", "Neighbours: Ca1 has 8 O at 2.29 to 3.02 Å [1 more O at 3.40 Å]. Ca2 has 8 O at 2.44 to 2.63 Å. Ca3 has 8 O (7 at 2.28 to 2.58 and 1 at 3.17 Å) [3 more O at 3.77 to 3.88 Å]. Ca4 has 8 O at 2.36 to 2.63 Å. Ca5 has 8 O (7 at 2.30 to 2.49 and 1 at 3.08 Å). Ge1, Ge2, Ge4, Ge5, Ge6 and Ge8 have 4 O at 1.77 to 1.85 Å [GeO₄ tetrahedron, angles 102 to 123°]. Ge3 and Ge7 have 6 O at 1.90 to 1.96 Å [GeO₆ octahedron, angles 82 to 97°]. B1 and B2 have 4 O at 1.39 to 1.61 Å. B3 has 4 O (1 at 1.38, 2 at 1.55 and 1 at 1.59 Å). O1 has 2 Ge at 1.85 Å (126° apart) and 2 Ca at 3.02 Å. O2, O4, O8, O11, O13, O16, O17, O18, O19, O20, O23 and O25 have 2 Ge at 1.78 to 1.96 Å (119 to 125° apart) and 1 Ca at 2.28 to 2.49 Å. O3, O12, O14, O22, O24 and O26 have 1 B at 1.55 to 1.61 Å, 1 Ge at 1.77 to 1.81 Å (B–O–Ge 119 to 126°) and 2 Ca at 2.40 to 2.63 Å. O5, O15 and O21 have 1 B at 1.38 to 1.40 Å and 3 Ca at 2.37 to 2.63 Å. O6 has 2 B at 1.47 and 1.48 Å (131° apart) and 2 Ca at 2.29 and 2.51 Å. O7 and O10 have 2 Ge at 1.80 to 1.81 Å (123 to 124° apart) and 1 Ca at 3.08 to 3.17 Å. O9 has 1 B at 1.56 Å, 1 Ge at 1.78 Å (B–O–Ge 120°) and 2 Ca at 2.37 and 2.71 Å. The shortest Ca–B distance is 3.10 Å, Ge–Ge 3.18 Å, Ca–Ge 3.36 Å and Ca–Ca 3.38 Å.", "Formation energy: −2.343 eV per atom, from fcc Ca (space group Fm-3m), Ge (space group Fd-3m), α-rhombohedral B (space group R-3m) and O₂ molecules.", "Magnetism: no moments survive from a start with parallel spins.", "Band gap (rVV10): 2.57 eV, indirect, from the zone-boundary point k = (0, 0, 0.5) to Γ. The least direct gap is 2.64 eV, at Γ. Here k is in the reciprocal axes of the conventional cell."]}, "run_times": {"this_calculation": ["The learned potential PET-MAD, first guess at the structure, which DFT may not use (166 atoms): 63 s on 4 vCPUs (Intel Xeon).", "VASP, rVV10 single point, 2 runs (166 atoms): 2.0 h (4 k-points, spin-polarised, light settings) and 3.4 h (12 k-points) on 32 vCPUs.", "The learned potential PET-OMat, finite-difference Hessian to precondition DFT's relaxation (166 atoms): 80 s on 4 vCPUs (Intel Xeon).", "VASP, rVV10 relaxation (166 atoms, 4 k-points, 7 steps): 6.4 h on 32 vCPUs (AMD EPYC).", "VASP, rVV10 single point with band energies (166 atoms, 8 k-points, bands at 50 k-points): 8.9 h on 32 vCPUs (AMD EPYC).", "Together these used 660 vCPU-hours."]}}